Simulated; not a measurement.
{"formula": "CdTe", "space_group": "Fm-3m", "property": "plasma frequency and Fermi velocity", "method": {"name": "r²SCAN+rVV10", "program": "The DFT code and BoltzTraP2 26.3.1", "known_error": "In our tests on 28 metals, its plasma frequencies missed the measured ones by 13% in the median and were mostly too high, most of all in the magnets Fe and FeSn, at 1.7 and 2.6 times the measured."}, "notes": ["BoltzTraP2 interpolated the bands from 120 irreducible k-points. The sums over the Fermi surface are at 300 K, without spin–orbit coupling. The plasma frequency is Drude's, unscreened. All electrons are taken to have one mean free path λ, which isn't calculated. Correlations that make electrons heavier are left out."], "values": {"plasma_frequency_eV": 3.33, "rms_fermi_velocity_1e5_m_per_s": 5.05, "resistivity_times_mean_free_path_1e-16_ohm_m2": 26.8}, "structure": {"cell": {"a": 6.044}, "sites": [["Cd", "4a", 0, 0, 0], ["Te", "4b", 0.5, 0.5, 0.5]], "relaxed_in": "r²SCAN+rVV10", "starting_structure": "a calculated one from the Materials Project"}, "ground_state": {"method": "r²SCAN+rVV10", "program": "dft", "energy_above_hull_meV_per_atom": 119, "magnetic_order": "none"}, "notes_on_the_results": {"notes": ["The remaining notes are on the crystal's structure and ground state.", "The crystal lies 119 meV per atom above another structure of this formula, a measured one (COD 9008840) in space group F-43m."]}, "run_times": {"this_property": ["r²SCAN+rVV10 single point with band energies, 3 runs (2 atoms, 9×9×9 k-mesh): from 3 s (bands at 56 k-points) to 6 s (bands at 320 k-points) on 4 vCPUs (AMD EPYC), summing to 12 s.", "BoltzTraP2, band interpolation and Boltzmann transport, 2 runs (2 atoms, 4 bands): 7 s (56 irreducible k-points) and 9 s (120 irreducible k-points) on 4 vCPUs (Intel Xeon).", "Together these used 1.9 vCPU-minutes."]}}